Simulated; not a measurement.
{"formula": "YAuGa", "space_group": "Imm2", "property": "Mössbauer parameters", "of": {"nucleus": "197Au"}, "method": {"name": "r²SCAN", "program": "dft", "known_error": "Those of linear gold(I) were 11 to 38% too small, and those of square-planar gold(III) up to 1.9 mm/s off, most of all where the measured one is near zero."}, "notes": ["Spin–orbit coupling is left out, which can move the gradients at and beside Au. In our tests it moved some heavy elements' by next to nothing, and Bi's in Bi₂Se₃ by over half.", "The line was fitted to shifts from −1.47 to +2.45 mm/s, so one outside that range may be further off."], "structure": {"cell": {"a": 4.492, "b": 7.075, "c": 7.771}, "sites": [["Y", "2a", 0, 0, 0], ["Y", "2b", 0, 0.5, 0.0524], ["Au", "4d", 0, 0.2265, 0.3613], ["Ga", "4d", 0, 0.3011, 0.6931]], "relaxed_in": "r²SCAN", "starting_structure": "a guess, made by putting other elements into another crystal's structure, and relaxing or resizing it with learned potentials"}, "values": {"sites": {"Au": {"isomer_shift_mm_per_s": null, "quadrupole_splitting_mm_per_s": 3.93, "Vzz_1e21_V_per_m2": 37.0, "asymmetry": 0.09, "Vzz_axis": "at 88° to its shortest bond (to Ga)"}}}, "ground_state": {"method": "r²SCAN", "program": "dft", "energy_above_hull_meV_per_atom": 0, "magnetic_order": "none"}, "notes_on_the_results": {"notes": ["The parameters are for atoms at rest. Velocities are for the γ ray of 77.3 keV. The splitting has the sign of eQVzz, for the ground level's tabulated quadrupole moment Q of +547 mb (Stone, IAEA, INDC(NDS)-0833, 2021).", "At Au the isomer shift comes out as +4.48 mm/s.", "By Löwdin's projections in the DFT code, Au's d orbitals hold 9.55 electrons, and dxy + dx²−y² − (dxz + dyz)/2 − dz² is −0.06, with z along the axis of Vzz. These counts move charge from anions to cations, so they compare only between sites with like neighbours, and to about 0.03 electron. A positive imbalance makes Vzz more positive, but uneven p orbitals, which aren't counted, often outweigh it.", "The isomer shift is against a source in Pt, from the density at the nucleus by a straight line that is fitted to the measured shifts of 12 sites. It misses those by nearly a fifth of their range, so the shift isn't given as a value."]}, "run_times": {"this_property": ["r²SCAN single point with electric field gradients (6 atoms, 3,456 k-points): 2.0 min on 4 vCPUs (Intel Xeon).", "r²SCAN single point with electric field gradients on a coarser k-mesh as a check (6 atoms, 1,536 k-points): 27 s on 4 vCPUs (Intel Xeon).", "r²SCAN single point (6 atoms, 768 k-points): 33 s on 4 vCPUs (AMD EPYC).", "Together these used 12 vCPU-minutes."]}}